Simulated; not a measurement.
{"formula": "WMoO6", "space_group": "Amm2", "property": "Seebeck coefficient against doping and temperature", "of": {"carriers": "holes"}, "method": {"name": "Boltzmann equation at a constant relaxation time, on HSE06's bands with spin–orbit coupling, as our own script fitted them to its levels and r²SCAN's", "program": "The DFT code and BoltzTraP2 26.3.1"}, "notes": ["BoltzTraP2 interpolated the bands from 588 k-points that symmetry leaves distinct, and misses further points near the edges by about 1 meV.", "Each mass is that of one parabolic band with as many holes and the same conductivity or Seebeck coefficient.", "The values without an axis are for grains of all orientations side by side.", "While one sign of carrier conducts, the coefficient depends on how the relaxation time changes with energy, and not on its length. The second set of values has scattering in proportion to the density of states, which in doped crystals missed measurements by more, nearly always falling short, and sometimes had the wrong sign.", "Doping only moves the Fermi level in the static crystal's bands, which is crude at 10²¹ per cm³. Phonon drag and polarons are left out, and whether the crystal can be so doped or so heated isn't calculated.", "The remaining notes are on the crystal's structure and ground state.", "The gap in r²SCAN is typically 20 to 30% too narrow, by our tests."], "caution": "Some of these results are doubtful; see the notes after them.", "values": {"net_doping_per_cm3": [1e+18, 1e+19, 1e+20, 1e+21], "seebeck_coefficient_microvolt_per_K": {"300 K": [723, 524, 326, 131], "600 K": [784, 585, 387, 190], "900 K": [819, 621, 422, 225]}, "seebeck_coefficient_with_scattering_by_density_of_states_microvolt_per_K": {"300 K": [705, 507, 312, 127], "600 K": [771, 573, 374, 177], "900 K": [803, 605, 407, 208]}, "seebeck_coefficient_by_axis_microvolt_per_K": {"a": {"300 K": [721, 523, 325, 131], "600 K": [781, 582, 384, 186], "900 K": [810, 612, 414, 214]}, "b": {"300 K": [722, 524, 326, 130], "600 K": [784, 586, 387, 191], "900 K": [823, 625, 426, 230]}, "c": {"300 K": [725, 526, 328, 132], "600 K": [786, 587, 389, 192], "900 K": [824, 625, 427, 230]}}, "conductivity_over_relaxation_time_1e18_per_ohm_m_s": {"300 K": [0.018, 0.18, 1.8, 18], "600 K": [0.017, 0.17, 1.7, 17], "900 K": [0.017, 0.17, 1.7, 17]}, "conductivity_over_relaxation_time_by_axis_1e18_per_ohm_m_s": {"a": {"300 K": [0.018, 0.18, 1.8, 18], "600 K": [0.018, 0.18, 1.8, 17], "900 K": [0.017, 0.17, 1.7, 16]}, "b": {"300 K": [0.017, 0.17, 1.7, 17], "600 K": [0.017, 0.17, 1.7, 17], "900 K": [0.017, 0.17, 1.7, 16]}, "c": {"300 K": [0.018, 0.18, 1.8, 18], "600 K": [0.018, 0.18, 1.8, 18], "900 K": [0.018, 0.18, 1.8, 18]}}, "fermi_level_below_the_valence_band_top_eV": {"300 K": [-0.15, -0.09, -0.03, 0.05], "600 K": [-0.35, -0.23, -0.11, 0.03], "900 K": [-0.57, -0.39, -0.21, -0.01]}, "conductivity_mass_in_electron_masses": {"300 K": [1.6, 1.6, 1.6, 1.6], "600 K": [1.6, 1.6, 1.6, 1.6], "900 K": [1.7, 1.7, 1.7, 1.7]}, "seebeck_mass_in_electron_masses": {"300 K": [5.9, 5.9, 5.8, 5.1], "600 K": [4.7, 4.7, 4.7, 4.4], "900 K": [4.1, 4.2, 4.1, 4.0]}, "highest_power_factor_over_relaxation_time_1e10_W_per_m_K2_s": {"300 K": 32, "600 K": 62, "900 K": 85}, "doping_at_that_power_factor_per_cm3": {"300 K": 7e+20, "600 K": 1e+21, "900 K": 1e+21}, "seebeck_coefficient_at_that_power_factor_microvolt_per_K": {"300 K": 166, "600 K": 190, "900 K": 225}, "gap_of_these_bands_eV": 2.67}, "structure": {"cell": {"a": 7.364, "b": 5.512, "c": 5.559}, "sites": [["W", "2a", 0, 0, 0], ["Mo", "2b", 0.5, 0, 0.1482], ["O", "4c", 0.2509, 0, 0.0693], ["O", "4d", 0, 0.2455, 0.7965], ["O", "4e", 0.5, 0.2443, 0.3425]], "relaxed_in": "r²SCAN", "starting_structure": "a calculated one from the Materials Project"}, "ground_state": {"method": "r²SCAN", "program": "dft", "energy_above_hull_meV_per_atom": 7, "magnetic_order": "none"}, "notes_on_the_results": {"notes": ["The bands are r²SCAN's, corrected by a fit to HSE06's own levels at 51 k-points. Near the edges the fit misses a point that is left out of it by about 2 meV, on average.", "The bands have a gap of 2.67 eV, against a gap of 1.79 eV in r²SCAN with spin–orbit coupling.", "Within 0.3 eV of their top, the valence bands have maxima at the zone-boundary point k = (0, 0, 1) (one valley), at the zone-boundary point k = (0, 0, 1) (one valley, 0.02 eV lower), at the zone-boundary point k = (0.5, 0, 1) (one valley, with one spin, 0.19 eV lower) and at the zone-boundary point k = (0, 0, 1) (one valley, 0.21 eV lower). Here k is in the reciprocal axes of the conventional cell. Valleys with a barrier of under 15 meV between them count as one. Where the coupling parts the spins, a valley that is named for a point may lie beside it.", "The highest power factor is sought among the dopings of 10¹⁷ to 10²¹ per cm³ that give the coefficient the carriers' own sign, and leave the Fermi level within 0.5 eV of the gap. At 600 and 900 K it is still rising at one of those limits."], "on_the_method": {"known_error": "In our only tests with gaps over 1 eV in r²SCAN, on three oxides and TiCoSb, whose gaps reach 2.2 eV, it fell short of all 14 measured coefficients, typically by a third."}}, "run_times": {"this_property": ["r²SCAN+SOC single point with band energies, 5 runs (8 atoms, 72 k-points): from 15 s (bands at 80 k-points) to 22 s (bands at 147 k-points) on 16 vCPUs (AMD EPYC), summing to 97 s.", "r²SCAN+SOC single point with band energies (8 atoms, 72 k-points, bands at 18 k-points): 20 s on 4 vCPUs (AMD EPYC).", "Gaussian-process model of a hybrid's correction to the bands, 3 runs: 2 to 3 s each on 4 vCPUs (AMD EPYC), summing to 8 s.", "HSE06+SOC single point with band energies, 2 runs (8 atoms, 75 k-points, light settings): 79 s (bands at 15 k-points) and 85 s (bands at 18 k-points) on 16 vCPUs (AMD EPYC).", "BoltzTraP2, band interpolation and Boltzmann transport (8 atoms, 18 bands, 588 irreducible k-points): 12 s on 4 vCPUs (AMD EPYC).", "BoltzTraP2, band interpolation and search for valleys (8 atoms, 18 bands, 588 irreducible k-points): 8 s on 4 vCPUs (AMD EPYC).", "Together these used 73 vCPU-minutes."]}}